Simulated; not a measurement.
{"formula": "La2PdS3", "space_group": "C2/c", "property": "band gap under pressure", "method": {"name": "r²SCAN+rVV10, from cells of slightly less and more volume with the shape and atoms relaxed, at 0 K", "program": "dft", "known_error": "In our tests of r²SCAN on nine mostly stiff crystals without moments, the gap's dE/d ln V was on average 1.0 eV from the measured one and its dE/dP 7 meV per GPa, though a soft crystal's error per GPa can be many times that."}, "notes": ["The remaining notes are on the crystal's structure and ground state.", "The gap in r²SCAN+rVV10 is typically 20 to 30% too narrow, by our tests."], "caution": "Some of these results are doubtful; see the notes after them.", "structure": {"cell": {"a": 12.976, "b": 7.177, "c": 7.251, "beta": 116.77}, "sites": [["La", "8f", 0.1434, 0.1957, 0.1595], ["Pd", "4e", 0, 0.507, 0.25], ["S", "4e", 0, 0.9447, 0.25], ["S", "8f", 0.1988, 0.4939, 0.4598]], "relaxed_in": "r²SCAN+rVV10", "starting_structure": "a calculated one from the Alexandria database"}, "values": {"gap_slope_with_pressure_meV_per_GPa": 30.0, "gap_slope_with_log_volume_eV": -1.77, "least_direct_gap_slope_with_log_volume_eV": -1.77, "hydrostatic_bulk_modulus_GPa": 58.9}, "ground_state": {"method": "r²SCAN+rVV10", "program": "dft", "energy_above_hull_meV_per_atom": 92, "band_gap_eV": 1.28, "magnetic_order": "none"}, "notes_on_the_results": {"notes": ["With 2% less and more volume (steps of 0.02 in ln V), and the shape and atoms relaxed, the pressure changes by +1.22 and −1.14 GPa, which is a bulk modulus of 58.9 GPa. Each 1% of volume changes a by 0.71%, b by 0.42% and c by 0.25%, and the angles too.", "The r²SCAN+rVV10 gap changes by +39 meV when squeezed and by −31 meV when stretched, so dE/d ln V is −1.77 eV and dE/dP is 30.0 meV per GPa.", "The least direct gap changes by +38 meV when squeezed and by −32 meV when stretched, so its dE/d ln V is −1.77 eV and its dE/dP is 30.0 meV per GPa.", "In this method a strain lowers the structure's energy, so it is mechanically unstable, and these results are for it with its symmetry kept."]}, "run_times": {"this_property": ["r²SCAN+rVV10 relaxation in a fixed cell, 7 runs (12 atoms, 120 k-points): from 13 s (2 steps) to 23 s (5 steps) on 16 vCPUs (AMD EPYC), summing to 2.2 min.", "r²SCAN+rVV10 single point with band energies, 3 runs (12 atoms, 30 k-points, bands at 48 k-points): 9 to 10 s each on 16 vCPUs (AMD EPYC), summing to 28 s.", "Together these used 42 vCPU-minutes."]}}